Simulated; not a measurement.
{"film": "amorphous ZrSiO₄", "guest": "Pb", "charge": "+2", "method": "Plane-wave PAW DFT in our DFT code, at Γ, in fixed periodic cells with one added atom of the guest. Many starts were proposed by a learned potential, and r²SCAN found every structure here, with a cutoff of 330 eV, coarse grids and a held total spin. Energies are single points at those structures, with a free spin and the program's search for lower electronic states, in r²SCAN, r²SCAN+rVV10 and PBEsol at 570 eV, and in HSE06 and DD-PBE0 at 510 eV. (The cutoffs are smooth, and the program's warnings quote their upper ends, 10% higher.) Another method may prefer another site, spin or path than r²SCAN's. DD-PBE0 is PBE0 with 1/ε∞ of exact exchange, here 0.3. A full shell with a wide gap was tested for a magnetic state only in r²SCAN. There is no spin–orbit coupling, and no thermal or zero-point term. A cell's highest filled and lowest empty Kohn–Sham levels are given where they lie at the guest, shifted for its images, which can put them outside the gap.", "cells": "The film is modelled by 6 periodic cells, with no surface, which were chosen from 8 for a low energy, a wide gap and few dangling bonds. First the learned potential PET-MAD-S 1.6 quenched them from the melt at a median rate of about 70 K/ps, with springs to keep hot anions from pairing. r²SCAN, in an earlier build of our DFT code, then aged each by keeping whichever of over 100 local disturbances lowered it, and r²SCAN+rVV10 relaxed it to zero stress. This record uses 2 of them.", "check_against_measurements": "This film and charge haven't been checked. In the method's main check, which it missed, singly charged ions' barriers in SiO₂ and As₂Se₃ were about a quarter too low. Six looser comparisons were from 56% too low to 31% too high, and four disputed or doubtful measurements were missed by factors of 2 to 9.", "known_errors": "Cells' barriers scatter by a median 21% of their mean. A missed chain leaves a barrier too high, and a missed site too low. Searched twice as hard from another seed, 11 barriers under 2.8 eV moved by a mean of 7% (37% at worst). Higher ones are usually too high: 11 moved by a mean of 12% (39% at worst), mostly downwards. The RPA, at r²SCAN's structures, differed from 113 full shells' barriers by a mean of 4%, and VASP's r²SCAN from 14 barriers by 1%. In cells four times as large, 9 barriers at charge +1 moved by a mean of 1.4%, and 3 other saddles weren't found again. Real films have rarer and deeper traps, and other defects, than a few small cells do.", "film_alone": {"atoms_in_a_cell": {"O": 72, "Si": 18, "Zr": 18}, "density_g_per_cm3": 3.84, "r²SCAN_permittivity_at_Γ_as_a_median_of_three_cells": {"static": 10.43, "optical": 3.29}, "gap_at_Γ_eV": {"r²SCAN": 4.34, "r²SCAN+rVV10": 4.32, "PBEsol": 3.81, "HSE06": 5.51, "DD-PBE0": 6.78}}, "definitions": "A cell's barrier is the highest top on the lowest chain of hops found that takes the guest from its lowest site to a site at least 10 Å away, and counts from the lowest site. The search, in r²SCAN, pulled the guest from the low sites in many directions, ran elastic bands between some of them, converged the saddles that mattered, and relaxed to both sides of each. The other methods were run only at the first site and r²SCAN's one or two highest tops, so they can miss their own highest. It's that atom's own barrier, with no field and no other defect. The charge is the whole cell's, and the barrier has no correction for its images. The film's strain energy is that of its atoms as they stand, with the guest taken away, over the untouched film. Its lasting change compares the last site with the first, each emptied and relaxed. Two of the film's atoms count as bonded up to 0.33 Å over their covalent radii's sum, unless both are Si, Ge, B or P and they share two or more N, O or C neighbours. A bond is listed as broken or made only if their distance also changes by over 0.5 Å, and a metal's contacts with metals, Si or Ge aren't listed.", "this_charge's_mean_energy_over_the_stablest_at_mid-gap_eV": {"r²SCAN": 0.0, "HSE06": 0.0}, "mean_barrier_eV": {"r²SCAN": 3.44, "r²SCAN+rVV10": 3.42, "PBEsol": 2.97, "HSE06": 3.35, "DD-PBE0": 3.35}, "methods_spread_percent_of_r²SCAN's": 14, "methods_agree_on_the_cells'_order": true, "rates": {"about": "log₁₀ of the rate a second of such a move, from each method's mean barrier, with an assumed prefactor of 10¹³ a second, no field, and the film and the charge unchanged. An error of 0.2 eV is 1.5 powers of ten at 400 °C.", "100 °C": {"r²SCAN": -33.5, "r²SCAN+rVV10": -33.2, "PBEsol": -27.1, "HSE06": -32.2, "DD-PBE0": -32.2, "r²SCAN's_slowest_and_fastest_cells": [-38.8, -28.1]}, "400 °C": {"r²SCAN": -12.8, "r²SCAN+rVV10": -12.6, "PBEsol": -9.2, "HSE06": -12.1, "DD-PBE0": -12.1, "r²SCAN's_slowest_and_fastest_cells": [-15.7, -9.8]}}, "by_cell": {"cell 1": {"search": "4 paths that a learned potential proposed, 193 pulls and 4 bands met 70 sites and 24 converged saddles, in 8,164 force calls, of which the last 4,673 gained little or nothing.", "barrier_eV": {"r²SCAN": 3.04, "r²SCAN+rVV10": 3.05, "PBEsol": 2.54, "HSE06": 2.89, "DD-PBE0": 2.88}, "r²SCAN": {"lowest_site": {"film's_bonds_changed": {"broken": {"Zr–O": 5}, "made": {"Zr–O": 4}}, "neighbours_Å": "O 2.33, O 2.47, O 2.57, O 2.58", "guest's_Bader_charge_e": 1.49, "cell's_moment_μB": 0, "film's_strain_energy_eV": 1.68, "atoms_within_3.6_Å_of_the_guest_xyz": "O 0.82 -2.03 -0.80; O -2.32 0.08 -0.84; O -1.64 1.40 1.39; O 0.26 -0.24 -2.56; O 2.42 0.37 -1.34; Si 1.58 0.65 -2.72; O -1.74 -2.53 1.10; O 2.15 -0.49 2.53; O 0.16 1.14 3.25; O 2.26 2.62 0.00; Zr -2.85 2.09 -0.18; Zr 0.09 -2.31 -2.75"}, "highest_top": {"distance_from_the_lowest_site_Å": 3.4, "film's_bonds_changed_since_then": {"broken": {"Zr–O": 5}, "made": {"Zr–O": 6}}, "neighbours_Å": "O 2.36, O 2.49, O 2.50, O 2.57, O 2.61", "guest's_Bader_charge_e": 1.43, "cell's_moment_μB": 0, "lowest_empty_level": {"over_the_film's_valence_edge_eV": 3.22, "share_on_the_guest": 0.31}, "film's_strain_energy_eV": 3.55, "atoms_within_3.6_Å_of_the_guest_xyz": "O 0.25 0.80 -2.20; O -2.23 0.72 -0.85; O -0.45 2.46 0.02; O 0.91 -0.58 2.33; O 1.41 -2.18 0.33; O 2.73 0.26 -0.38; Zr -1.75 1.87 1.81; Si 1.87 -1.77 1.84; Zr -1.32 2.40 -1.96; O -1.52 -3.00 0.17; O -1.75 -1.44 -2.53; Zr 2.44 0.49 -2.34; Si -2.75 -0.18 -2.10"}, "hops": [{"top_eV": 3.04, "neighbours_at_the_top_Å": "O 2.36, O 2.49, O 2.50, O 2.57, O 2.61", "next_site_eV": 0.98, "neighbours_there_Å": "O 2.36, O 2.42, O 2.46, O 2.60, O 2.68", "guest_moves_Å": 5.9, "film's_largest_move_Å": 0.9, "lesser_sites_passed": 2}, {"top_eV": 1.91, "neighbours_at_the_top_Å": "O 2.23, O 2.35, O 2.40, O 2.62", "next_site_eV": 0.96, "neighbours_there_Å": "O 2.34, O 2.48, O 2.48, O 2.52, O 2.54", "guest_moves_Å": 4.1, "film's_largest_move_Å": 0.7, "lesser_sites_passed": 2}, {"top_eV": 1.27, "neighbours_at_the_top_Å": "O 2.36, O 2.66, O 2.69, O 2.69", "next_site_eV": 0.41, "neighbours_there_Å": "O 2.37, O 2.54, O 2.57, O 2.64", "guest_moves_Å": 2.2, "film's_largest_move_Å": 1.2, "lesser_sites_passed": 1}, {"top_eV": 0.75, "neighbours_at_the_top_Å": "O 2.29, O 2.56, O 2.56", "next_site_eV": 0.28, "neighbours_there_Å": "O 2.29, O 2.56, O 2.58, O 2.66", "guest_moves_Å": 0.3, "film's_largest_move_Å": 1.0}, {"top_eV": 1.1, "neighbours_at_the_top_Å": "O 2.35, O 2.63, O 2.70", "next_site_eV": 0.72, "neighbours_there_Å": "O 2.33, O 2.45, O 2.50, O 2.61", "guest_moves_Å": 2.1, "film's_largest_move_Å": 1.5, "lesser_sites_passed": 2}, {"top_eV": 2.29, "neighbours_at_the_top_Å": "O 2.27, O 2.29, O 2.58, O 2.64, O 2.69", "next_site_eV": 0.3, "neighbours_there_Å": "O 2.29, O 2.63, O 2.68, O 2.70", "guest_moves_Å": 4.2, "film's_largest_move_Å": 0.4}], "film's_bonds_changed_at_the_end": {"broken": {"Zr–O": 1}, "made": {"Zr–O": 3}}, "lasting_change_in_the_film_eV": -0.02}}, "cell 2": {"search": "8 paths that a learned potential proposed, 188 pulls and 5 bands met 94 sites and 34 converged saddles, in 8,951 force calls, of which the last 4,911 gained little or nothing.", "barrier_eV": {"r²SCAN": 3.83, "r²SCAN+rVV10": 3.79, "PBEsol": 3.39, "HSE06": 3.82, "DD-PBE0": 3.82}, "r²SCAN": {"lowest_site": {"film's_bonds_changed": "none", "neighbours_Å": "O 2.25, O 2.48, O 2.52", "guest's_Bader_charge_e": 1.48, "cell's_moment_μB": 0, "film's_strain_energy_eV": 1.5, "atoms_within_3.6_Å_of_the_guest_xyz": "O -0.50 1.88 1.14; O 1.04 1.16 -1.93; O -1.29 0.12 -2.16; O -2.33 -0.15 1.64; O 2.28 1.60 0.62; Si -0.22 1.12 -2.92; O -0.15 0.59 3.39; O 2.01 -2.82 0.41; Zr 0.99 2.24 2.50"}, "highest_top": {"distance_from_the_lowest_site_Å": 6.4, "film's_bonds_changed_since_then": {"broken": {"Zr–O": 1}}, "neighbours_Å": "O 2.30, O 2.44, O 2.48, O 2.48", "guest's_Bader_charge_e": 1.43, "cell's_moment_μB": 0, "film's_strain_energy_eV": 2.75, "atoms_within_3.6_Å_of_the_guest_xyz": "O 0.22 -1.36 -1.85; O 1.84 -0.51 1.52; O -1.25 0.75 -2.00; O -0.55 -1.00 2.20; Si 0.69 0.01 2.63; O 0.11 1.49 2.30; O -2.01 1.88 0.34; Si -1.45 2.15 -1.19; Si -0.41 -0.31 -2.95; O -0.01 2.86 -1.17; Si 3.11 -0.71 0.50; O 0.45 -3.25 0.43; O 2.77 -1.91 -0.53; O 3.37 0.73 -0.13"}, "hops": [{"top_eV": 1.19, "neighbours_at_the_top_Å": "O 2.16, O 2.45, O 2.56, O 2.56", "next_site_eV": 0.35, "neighbours_there_Å": "O 2.25, O 2.48, O 2.62, O 2.70", "guest_moves_Å": 2.7, "film's_largest_move_Å": 0.4}, {"top_eV": 3.83, "neighbours_at_the_top_Å": "O 2.30, O 2.44, O 2.48, O 2.48", "next_site_eV": 2.2, "neighbours_there_Å": "O 2.40, O 2.41, O 2.47, O 2.55, O 2.57, O 2.59", "guest_moves_Å": 7.4, "film's_largest_move_Å": 1.4, "lesser_sites_passed": 5}, {"top_eV": 3.61, "neighbours_at_the_top_Å": "O 2.28, O 2.42, O 2.47", "next_site_eV": 1.09, "neighbours_there_Å": "O 2.28, O 2.60, O 2.67", "guest_moves_Å": 5.4, "film's_largest_move_Å": 0.5}], "film's_bonds_changed_at_the_end": {"broken": {"Zr–O": 9}, "made": {"Zr–O": 9}}, "lasting_change_in_the_film_eV": 0.81}}}, "doubts": ["Some of these results are doubtful; see the notes after them."], "notes_on_the_results": {"doubts": ["In cell 2 the guest leaves the film damaged, so a lower way probably exists, which may be a collective one."]}, "run_times": ["further relaxations at one charge, in r²SCAN at the searches' cutoff, in our DFT code, 2 runs (109 atoms): 59 to 96 s each on one H100.", "a stretch of the search for hops, in r²SCAN at the searches' cutoff, in our DFT code, 4 runs (109 atoms): 299 to 509 s each on one H100.", "searches for saddles and their ends with a learned potential, and not DFT, 4 runs (109 atoms): 257 to 465 s each on one shared H100.", "saddles from proposed paths, in r²SCAN at the searches' cutoff, in our DFT code, 2 runs (109 atoms): 89 to 120 s each on one H100.", "single points in r²SCAN, with the search for lower states, in our DFT code, 7 runs (108 to 109 atoms): 93 to 665 s each on 8 vCPUs (AMD EPYC 9755).", "single points in r²SCAN, then r²SCAN+rVV10, then PBEsol, with the search for lower states, in our DFT code, 4 runs (109 atoms): 161 to 179 s each on 8 vCPUs (AMD EPYC 9755).", "single points in HSE06, then DD-PBE0, with the search for lower states, in our DFT code, 4 runs (109 atoms): 18 to 28 s each on one H100.", "relaxations of the film with the guest taken out, in r²SCAN at the searches' cutoff, in our DFT code, 2 runs (108 atoms): 202 to 305 s each on 4 vCPUs (AMD EPYC 9755)."]}